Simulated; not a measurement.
{"what": "the O 1s and Al 2p XPS lines at a defect", "defect": "interstitial O", "place": "4.1 Å into the amorphous Al₂O₃ from interface 1, orthorhombic Hf₀.₅Zr₀.₅O₂(100) under amorphous Al₂O₃", "stack": "orthorhombic Hf₀.₅Zr₀.₅O₂(100) on amorphous Al₂O₃", "model": "The clean cell has 285 atoms and is 11.3 × 11.3 Å in the plane. It repeats 13 Å of orthorhombic Hf₀.₅Zr₀.₅O₂ and 11 Å of amorphous Al₂O₃, with no vacuum. The periodic stack has 13 Å of orthorhombic Hf₀.₅Zr₀.₅O₂(100), at its own lattice, and 11 Å of amorphous Al₂O₃, with two abrupt interfaces and no hydrogen. The crystal's longest axis is normal to the interfaces, so it is polarised along them, and not across them. The glass was melted and quenched between the crystal's faces, with springs to keep the crystal whole, on the learned potential NEP89, and then annealed on the learned potential PET-MAD, while a restraint kept the layers from polarising along the normal. This one was chosen from 8 that r²SCAN relaxed, by their energies, gaps, built-in fields and odd coordinations. It was made with Hf, of which Zr then replaced half, in an ordered pattern. r²SCAN aged it by keeping whichever of 322 local disturbances lowered it, and relaxed its atoms and its period. The disorder of so small a cell leaves a built-in field of about 0.3 V/nm in the orthorhombic Hf₀.₅Zr₀.₅O₂, in r²SCAN. It is one model of many possible local structures.", "method": "XPS binding energies by ΔSCF in VASP 6.6.1, with plane waves to 420 eV and PAW potentials, in the screened hybrid HSE06, the meta-GGA r²SCAN and the GGA PBEsol, each self-consistent. A binding energy is the total energy with one core electron taken from one atom, less the ground state's, with the atoms held. The valence electrons relax about the hole. The hole is spherical and has no spin, and the other core electrons are frozen, so there are no multiplets, spin–orbit splittings, satellites or widths. The structures were relaxed beforehand in our DFT code's HSE06. The runs have the one k-point (¼, ¼, ¼). The electron leaves the cell, and the hole's periodic images are removed by this study's own solution of Komsa and Pasquarello's model, with the layers' calculated optical permittivities. That leaves a lone hole at its nearest interface, with the thick layer on each side going on for ever, and with any layer of under 8.5 Å between them as it is. No layer has free carriers. The defect has the lowest form that a search found near its site, from starts that were built by rule or proposed by learned potentials. It's named as it was built, and its bonds show what it became. Only a few of the added and near atoms have a hole. Most near ones were picked for a bond to an added atom or for the largest change of their potential in our DFT code, so they aren't typical. Each charge has the spin that a search for lower electronic states found in our DFT code, and keeps it with the hole. Of the charges that stayed at the defect, those given are up to three that HSE06 has lowest as the Fermi level crosses the gap of orthorhombic Hf₀.₅Zr₀.₅O₂, with the one at its top, and the neutral one of a bare O vacancy. None under −4 was tried, and those over +4 only for some impurities and added protons. The defect's own images are removed by that model too, with static permittivities, and its cell is lined up with the clean stack at the far atoms. The PAW files are Al_GW, Hf_sv_GW, O and Zr_sv. VASP's warning from BRMIX comes once, as a charged cell's run starts from neutral atoms' densities, and is harmless there. Where mixing didn't settle, a run went on by direct minimisation, and any error from FEXCP is that first try's.", "known_errors": "Against measurements, this study's HSE06 values (r²SCAN's at metals) were off on average by 0.32 eV (28.4%) in 55 shifts of atoms at interfaces or defects (with the right sign in 50 of the 51 of 0.3 eV or more), 0.33 eV (12.1%) in 16 shifts between layers (with the right sign in 16 of the 16 of 0.3 eV or more) and 0.42 eV (42% of a typical shift of 1 eV) in 38 lines counted from another element's or from a metal's Fermi level. Our marks are 25% with nine right signs in ten for each of the first two groups, and 0.5 eV for the third. By those, the first misses. Without GeO₂'s values, whose miss led us to change Ge's PAW file, the first group was 0.29 eV (26.6%) off, and the first misses. 49 more measured values have no calculated one. A measured peak's assignment to a bonding is itself often inferred, and some were measured on another shell, as Ga's and Ge's 3d. Of the shifts in the first two groups, O's 12 were 0.50 eV (32.1%) off. As a test of the frozen core, HSE06's shifts between gas molecules were set against all-electron ΔSCF in PySCF: O 1s was, on average over 15 shifts, 0.02 eV (1%) off; Al 2p was, on average over 2 shifts, 0.15 eV (12%) off. In r²SCAN, a cell of twice the area moved six shifts in three clean stacks by up to 0.04 eV (4% of a shift of 1 eV), and a 4 × 4 mesh of k-points by up to 0.01. A shift between two layers includes this model's interface dipole. Its error can only be judged from the band offsets, which have the functional's own error too. Over this study's defects the size checks average 0.02, 0.03 and 0.07 eV at charges 0, ±1 and ±2 (about 9, 3 and 6% of the initial-state changes), though far-reaching forms have none. At ±3 and ±4, where few have one, the correction for the defect's images averages 0.4 eV (25%). No higher charge has one, so those are the least sure. ", "notes": ["With the defect in charge −2, 4 bonds beyond the defect's own atoms have formed or broken, so the changes include a rearrangement of the stack.", "An unpaired electron splits the lines of the atoms that it lies on, and the values are of the mean.", "No value is given where it wasn't run, as r²SCAN's hole had drawn electrons into an empty level. That is so in HSE06 for O286 in charge +2 and O274 in charge +2.", "No value is given where the hole pulls an empty level under the filled ones, and draws electrons into it, which sudden photoemission need not do. That is so in r²SCAN and PBEsol for O286 in charge +2, O274 in charge +2 and Al196 in charge +2."], "conventions": "A shift is positive where the binding energy is higher, and counts from a layer's mean line in the clean stack: O 1s from that of the orthorhombic Hf₀.₅Zr₀.₅O₂ and Al 2p from that of the amorphous Al₂O₃. A mean line is that of the layer's regular inner atoms, with their mean initial state and the mean screening of up to three of them. A shift's initial-state part is that of the core's Kohn–Sham level in the ground state, and its final-state part is the rest, which comes from how the hole is screened. Each binding energy is calculated as a difference from the same line in a gas, and put on an absolute scale by the measured O 1s at 539.9 eV in H₂O (as given in Huang, J. Chem. Theory Comput., 20, 7990, 2024) and Al 2p at 79.33 eV in Al(C₅H₇O₂)₃ (as given in Schaaf, Lawrence Berkeley Laboratory preprint LBL-4176, 1975, on an old scale that is probably about 0.2 eV low). A shift uses no measured value. The valence edge of orthorhombic Hf₀.₅Zr₀.₅O₂ is its bulk's, at the layer's middle in the clean stack, in each functional's own bands, and a crystal's includes spin–orbit coupling. Its distance from this cell's last filled level is our DFT code's, with r²SCAN's for PBEsol. A measurement from the Fermi level is higher by that level's height over the edge. An IAO charge is an atom's charge in our DFT code's intrinsic atomic orbitals, in HSE06, without the hole. Atoms keep their numbers in the clean stack. A depth counts from the plane that divides two layers, which an interface's own atoms can lie on either side of. Interface 1 is orthorhombic Hf₀.₅Zr₀.₅O₂(100) under amorphous Al₂O₃. Interface 2 is orthorhombic Hf₀.₅Zr₀.₅O₂(100) over amorphous Al₂O₃. Added atoms follow the last. A change is an atom's binding energy with the defect, less its own in the clean stack. Places in Å count from the defect's centre, with z across the layers. In the model of the images the defect is three Gaussian charges of either sign, at that centre and 4 Å above and below it, which add up to its own and are fitted to the far atoms' levels. A size check is what a cell of twice the area, relaxed again, would add to a line's initial-state part, going by the potential at that atom in our DFT code's HSE06. The values don't include it.", "mean_lines_of_the_clean_stack": [{"line": "O 1s", "layer": "orthorhombic Hf₀.₅Zr₀.₅O₂", "inner_atoms": 50, "of_which_a_hole_counts_in_the_mean": 3, "shift_eV": "the zero", "O 1s binding energy from the valence edge of orthorhombic Hf₀.₅Zr₀.₅O₂, eV": {"HSE06": 527.25, "r²SCAN": 527.98, "PBEsol": 528.4}, "standard_deviation_of_their_initial_state_shifts_in_PBEsol_eV": 0.18, "slope_of_the_layer's_initial_state_shifts_along_z_in_PBEsol_eV_per_nm": 0.2, "part of the line that is screening by the other layers, in the continuum model, eV": 0.04}, {"line": "Al 2p", "layer": "amorphous Al₂O₃", "inner_atoms": 28, "of_which_a_hole_counts_in_the_mean": 3, "shift_eV": "the zero", "Al 2p binding energy from the valence edge of orthorhombic Hf₀.₅Zr₀.₅O₂, eV": {"HSE06": 71.52, "r²SCAN": 72.26, "PBEsol": 72.55}, "standard_deviation_of_their_initial_state_shifts_in_PBEsol_eV": 0.3, "slope_of_the_layer's_initial_state_shifts_along_z_in_PBEsol_eV_per_nm": -0.19, "part of the line that is screening by the other layers, in the continuum model, eV": -0.09}, {"line": "O 1s", "layer": "amorphous Al₂O₃", "inner_atoms": 35, "of_which_a_hole_counts_in_the_mean": 3, "shift_eV": {"HSE06": 0.87, "r²SCAN": 0.95, "PBEsol": 0.88}, "O 1s binding energy from the valence edge of orthorhombic Hf₀.₅Zr₀.₅O₂, eV": {"HSE06": 528.12, "r²SCAN": 528.93, "PBEsol": 529.28}, "slope_of_the_layer's_initial_state_shifts_along_z_in_PBEsol_eV_per_nm": -0.19, "part of the line that is screening by the other layers, in the continuum model, eV": -0.08}], "the_same_atoms_in_the_clean_stack": [{"atom": "O274", "place": "0.1 Å into the orthorhombic Hf₀.₅Zr₀.₅O₂ from interface 1", "bonds_angstrom": {"Al192": 1.765, "Hf47": 2.098, "Zr41": 2.14}, "bond_angles_degrees": [105, 114, 134], "iao_charge": -0.83, "O 1s shift, eV": {"HSE06": 0.01, "r²SCAN": 0.04, "PBEsol": 0.03}, "parts_of_PBEsol's_shift_eV": {"initial_state": -0.39, "final_state": 0.42}}, {"atom": "Al196", "place": "2.3 Å into the amorphous Al₂O₃ from interface 1", "bonds_angstrom": {"O223": 1.812, "O236": 1.839, "O241": 1.85, "O140": 1.891, "O219": 1.984}, "iao_charge": 1.32, "Al 2p shift, eV": {"HSE06": 0.58, "r²SCAN": 0.56, "PBEsol": 0.5}, "parts_of_PBEsol's_shift_eV": {"initial_state": 0.62, "final_state": -0.12}}], "with_the_defect": [{"charge": "+2", "net_spin_moment_mu_B": 2, "hirshfeld_spins_in_dft's_HSE06": {"O235": 0.13, "O274": 0.66, "O286": 0.95}, "Fermi levels at which our DFT code's HSE06 has it lowest of the charges that stayed at the defect, in eV over the valence edge of orthorhombic Hf₀.₅Zr₀.₅O₂ where that layer comes nearest, in a gap of 5.57 eV": [0.0, 0.21], "place": "0.6 Å into the amorphous Al₂O₃ from interface 1", "new_bonds_angstrom": {"Al153–O255": 2.15, "Al172–O286": 2.24, "Al192–O231": 1.85, "O274–O286": 1.22}, "broken_bonds_angstrom": {"Al192–O274": 2.43}, "atoms_with_a_hole": [{"atom": "O286", "which": "added", "place": "0.6 Å into the amorphous Al₂O₃ from interface 1", "bonds_angstrom": {"O274": 1.216, "Al172": 2.236}, "bond_angles_degrees": [116], "iao_charge": 0.14, "size_check_eV": -0.02}, {"atom": "O274", "which": "bonded to the added O", "place": "0.2 Å into the amorphous Al₂O₃ from interface 1", "bonds_angstrom": {"O286": 1.216, "Hf47": 2.44, "Zr41": 2.63}, "bond_angles_degrees": [92, 96, 115], "iao_charge": -0.06, "size_check_eV": -0.03}, {"atom": "Al196", "which": "3.4 Å from the defect's centre", "place": "2.3 Å into the amorphous Al₂O₃ from interface 1", "bonds_angstrom": {"O223": 1.807, "O236": 1.847, "O241": 1.856, "O140": 1.922, "O219": 1.957}, "iao_charge": 1.32, "Al 2p shift, eV": {"HSE06": 0.99}, "size_check_eV": -0.05}], "near_atoms_angstrom": {"O286": [0.0, 0.0, 0.0], "O274": [-1.15, 0.07, -0.39], "O235": [1.08, -1.48, -1.21], "Al172": [0.78, 1.81, 1.05], "O228": [-0.5, 1.13, 2.11], "O223": [2.23, 0.83, 0.78], "O261": [0.25, 2.46, -0.63], "O233": [-1.35, -1.4, 1.81], "Al192": [-2.02, 0.24, 1.87], "O236": [1.39, -1.71, 1.8], "Zr41": [-0.72, -1.71, -2.28], "Al167": [1.57, -2.6, 0.15], "Hf47": [-1.61, 1.94, -1.89], "Al165": [-1.51, -2.75, 0.61], "O145": [-2.29, -2.12, -0.83], "O122": [1.73, 0.99, -2.58], "O120": [-1.27, 0.22, -3.03], "Al196": [2.87, -0.62, 1.65]}, "PBEsol's initial-state changes of the near atoms' lines, with no hole, eV": {"O274 1s": 5.38, "O235 1s": 0.77, "Al172 2p": 0.48, "O228 1s": 0.57, "O223 1s": 0.29, "O261 1s": 0.38, "O233 1s": 0.72, "Al192 2p": 1.04, "O236 1s": 0.55, "Zr41 3d": 0.43, "Al167 2p": 0.43, "Hf47 4f": 0.48, "Al165 2p": 0.54, "O145 1s": 0.54, "O120 1s": 0.31}}, {"charge": "0", "net_spin_moment_mu_B": 0, "Fermi levels at which our DFT code's HSE06 has it lowest of the charges that stayed at the defect, in eV over the valence edge of orthorhombic Hf₀.₅Zr₀.₅O₂ where that layer comes nearest, in a gap of 5.57 eV": [0.99, 2.13], "place": "4.1 Å into the amorphous Al₂O₃ from interface 1", "new_bonds_angstrom": {"Al185–O286": 1.81, "O243–O286": 1.45}, "broken_bonds_angstrom": {"Al185–O243": 2.44}, "atoms_with_a_hole": [{"atom": "O286", "which": "added", "place": "4.1 Å into the amorphous Al₂O₃ from interface 1", "bonds_angstrom": {"O243": 1.449, "Al185": 1.81}, "bond_angles_degrees": [96], "iao_charge": -0.48, "O 1s shift, eV": {"HSE06": 2.32, "r²SCAN": 2.27, "PBEsol": 2.13}, "parts_of_PBEsol's_shift_eV": {"initial_state": 1.4, "final_state": 0.73}, "size_check_eV": 0.03}, {"atom": "O274", "which": "5.1 Å from the defect's centre", "place": "0.1 Å into the orthorhombic Hf₀.₅Zr₀.₅O₂ from interface 1", "bonds_angstrom": {"Al192": 1.756, "Hf47": 2.086, "Zr41": 2.124}, "bond_angles_degrees": [106, 113, 135], "iao_charge": -0.82, "O 1s shift, eV": {"HSE06": 0.03, "r²SCAN": 0.06, "PBEsol": 0.04}, "parts_of_PBEsol's_shift_eV": {"initial_state": -0.4, "final_state": 0.44}, "change_eV": {"HSE06": 0.02, "r²SCAN": 0.02, "PBEsol": 0.01}, "parts_of_PBEsol's_change_eV": {"initial_state": -0.01, "final_state": 0.02}, "size_check_eV": -0.01}, {"atom": "Al196", "which": "2.9 Å from the defect's centre", "place": "2.3 Å into the amorphous Al₂O₃ from interface 1", "bonds_angstrom": {"O223": 1.823, "O241": 1.847, "O236": 1.849, "O140": 1.864, "O219": 2.018}, "iao_charge": 1.32, "Al 2p shift, eV": {"HSE06": 0.51, "r²SCAN": 0.5, "PBEsol": 0.44}, "parts_of_PBEsol's_shift_eV": {"initial_state": 0.57, "final_state": -0.13}, "change_eV": {"HSE06": -0.07, "r²SCAN": -0.07, "PBEsol": -0.06}, "parts_of_PBEsol's_change_eV": {"initial_state": -0.05, "final_state": -0.01}, "size_check_eV": 0.0}], "near_atoms_angstrom": {"O286": [0.0, 0.0, 0.0], "O243": [-0.84, 0.75, 0.91], "Al185": [0.79, -1.03, 1.26], "O241": [1.74, -1.79, -0.03], "Al172": [-0.74, 0.64, -2.35], "Al152": [-2.6, 0.23, 0.39], "O228": [-2.17, -0.05, -1.52], "O244": [1.48, 0.27, 2.23], "O230": [-2.11, -1.54, 0.75], "Al201": [1.68, 2.1], "O242": [1.08, 2.5, 0.61], "O223": [0.67, -2.77], "Al196": [1.34, -1.77, -1.83], "O217": [-0.96, 2.36, -1.77], "O234": [-0.14, -2.0, 2.4], "Al171": [-1.64, -2.62, -0.59], "Al175": [2.52, 1.93, -0.3], "O274": [-2.68, -1.0, -4.17]}, "PBEsol's initial-state changes of the near atoms' lines, with no hole, eV": {"O243 1s": 2.37, "Al185 2p": 0.27, "O241 1s": -0.17, "Al172 2p": 0.12, "Al152 2p": -0.04, "O228 1s": -0.12, "O244 1s": 0.33, "O230 1s": 0.12, "Al201 2p": 0.27, "O242 1s": 0.01, "O223 1s": -0.12, "Al196 2p": -0.05, "O217 1s": -0.06, "O234 1s": 0.29, "Al171 2p": 0.16, "Al175 2p": 0.1}}, {"charge": "−2", "net_spin_moment_mu_B": 0, "Fermi levels at which our DFT code's HSE06 has it lowest of the charges that stayed at the defect, in eV over the valence edge of orthorhombic Hf₀.₅Zr₀.₅O₂ where that layer comes nearest, in a gap of 5.57 eV": [2.15, 5.57], "place": "3.4 Å into the amorphous Al₂O₃ from interface 1", "new_bonds_angstrom": {"Zr5–O276": 2.43, "Hf50–O223": 2.33, "Al172–O286": 1.76, "Al185–O286": 1.85, "Al196–O286": 1.86}, "broken_bonds_angstrom": {"Al168–O276": 2.75, "Al172–O261": 2.67}, "atoms_with_a_hole": [{"atom": "O286", "which": "added", "place": "3.4 Å into the amorphous Al₂O₃ from interface 1", "bonds_angstrom": {"Al172": 1.763, "Al185": 1.847, "Al196": 1.865}, "bond_angles_degrees": [100, 103, 151], "iao_charge": -0.91, "O 1s shift, eV": {"HSE06": -0.5, "PBEsol": -0.42}, "parts_of_PBEsol's_shift_eV": {"initial_state": -1.39, "final_state": 0.97}, "size_check_eV": 0.02}, {"atom": "O274", "which": "4.8 Å from the defect's centre", "place": "0.1 Å into the orthorhombic Hf₀.₅Zr₀.₅O₂ from interface 1", "bonds_angstrom": {"Al192": 1.766, "Hf47": 2.097, "Zr41": 2.099}, "bond_angles_degrees": [106, 112, 137], "iao_charge": -0.82, "parts_of_PBEsol's_shift_eV": {"initial_state": -0.8, "final_state": 0.44}, "change_eV": {"HSE06": -0.42, "PBEsol": -0.39}, "parts_of_PBEsol's_change_eV": {"final_state": 0.02}, "size_check_eV": 0.02}, {"atom": "Al196", "which": "bonded to the added O", "place": "2.4 Å into the amorphous Al₂O₃ from interface 1", "bonds_angstrom": {"O286": 1.865, "O236": 1.896, "O241": 1.905, "O219": 1.986, "O140": 2.023, "O223": 2.055}, "iao_charge": 1.28, "Al 2p shift, eV": {"HSE06": -0.27, "r²SCAN": -0.26, "PBEsol": -0.32}, "parts_of_PBEsol's_shift_eV": {"initial_state": -0.12, "final_state": -0.2}, "change_eV": {"HSE06": -0.84, "r²SCAN": -0.82, "PBEsol": -0.82}, "parts_of_PBEsol's_change_eV": {"initial_state": -0.74, "final_state": -0.08}, "size_check_eV": 0.0}], "near_atoms_angstrom": {"O286": [0.0, 0.0, 0.0], "Al172": [-0.91, 0.76, -1.31], "Al185": [0.14, -0.58, 1.75], "Al196": [0.85, -1.36, -0.95], "O241": [1.38, -1.7, 0.85], "O223": [0.23, -0.12, -2.46], "O243": [-1.3, 0.63, 2.07], "O228": [-2.54, 0.19, -0.79], "O146": [1.41, 1.95, -1.32], "O236": [-0.65, -2.53, -0.92], "Al175": [2.04, 2.07, 0.37], "O219": [2.64, -0.55, -1.24], "O242": [0.55, 2.65, 1.26], "O244": [1.11, 0.52, 2.82], "O217": [-1.34, 2.55, -1.12], "Al152": [-2.94, 0.44, 1.13], "Al171": [-2.11, -2.39, 0.08], "O274": [-3.14, -0.72, -3.5]}, "PBEsol's initial-state changes of the near atoms' lines, with no hole, eV": {"Al172 2p": -0.65, "Al185 2p": -0.64, "Al196 2p": -0.74, "O241 1s": -1.64, "O223 1s": -0.69, "O243 1s": -0.74, "O228 1s": -0.67, "O146 1s": -0.29, "O236 1s": -0.63, "Al175 2p": -0.13, "O219 1s": -0.79, "O242 1s": -0.43, "O244 1s": -0.66, "Al152 2p": -0.54, "Al171 2p": -0.47}}], "agreement_of_the_functionals_on_the_changes": {"margin": 0.1, "all methods": {"on_each_atom's_sign": {"agree": 2, "disagree": 0, "too_close_to_tell": 2}, "on_each_pair's_order": {"agree": 5, "disagree": 0, "too_close_to_tell": 1}}, "r²SCAN against HSE06": {"on_each_atom's_sign": {"agree": 2, "disagree": 0, "too_close_to_tell": 2}, "on_each_pair's_order": {"agree": 5, "disagree": 0, "too_close_to_tell": 1}, "mean_difference": 0.0075, "mean_absolute_difference_as_percent_of_the_mean_size": 2.2, "mean_absolute_difference_in_changes_between_atoms_as_percent_of_their_mean_size": 2.4}, "PBEsol against HSE06": {"on_each_atom's_sign": {"agree": 2, "disagree": 0, "too_close_to_tell": 2}, "on_each_pair's_order": {"agree": 5, "disagree": 0, "too_close_to_tell": 1}, "mean_difference": 0.0125, "mean_absolute_difference_as_percent_of_the_mean_size": 5.2, "mean_absolute_difference_in_changes_between_atoms_as_percent_of_their_mean_size": 4.4}}, "median minutes for one hole on 32 CPUs, with each functional starting from the last one's orbitals": {"PBEsol": 6.9, "r²SCAN": 6.1, "HSE06": 43.7}, "run_times": ["single points of the ground state in VASP, in PBEsol, then r²SCAN, then HSE06, 4 runs (285 to 286 atoms): 3,722 to 14,072 s each on 32 vCPUs (AMD EPYC).", "single points with a core hole in VASP, in PBEsol, then r²SCAN, then HSE06, 18 runs (285 to 286 atoms): 2,334 to 13,504 s each on 32 vCPUs (AMD EPYC, Intel Xeon).", "single points with a core hole in VASP, in PBEsol, then r²SCAN, 2 runs (286 atoms): 2,832 to 4,150 s each on 32 vCPUs (AMD EPYC)."]}